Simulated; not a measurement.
{"material": "amorphous Si₀.₉Al₀.₁N₁.₃ on 4H-SiC", "family": "amorphous insulators on GaN and silicon carbide", "design": {"channel": "4H-SiC", "host": "Si", "guest": "Al", "share": 0.1, "nitrogen": 1}, "what": "one periodic stack of amorphous Si₀.₉Al₀.₁N₁.₃ and 4H-SiC(0001), with two interfaces", "formula": "Al6C120H24N82Si171", "method": "Quenched from the melt with the learned potential PET-MAD, and partly relaxed in r²SCAN with the channel's inner planes held. The barriers use this stack's line-up, HSE06 edges for the channel, and dielectric-dependent PBE0 edges for the vibrating glass. The channel is two mirrored halves, whose backs are capped with hydrogen and face each other across a gap.", "check_against_measurements": {"summary": "Barriers for holes were compared with 18 photoemission values from three groups, mostly of simple oxides on GaN. A change of insulator within one group's values was 0.63 eV off, against 1.03 eV for predicting no change, but among the metal oxides alone it was hardly better than predicting no change. Barriers for electrons failed the same check (1.6 eV off, no better than no change), and oxynitrides, the interface's own dipole and the other properties are unchecked.", "properties": {"barrier for holes": {"bar": "missed, with an error in a change of 0.63 eV, where 0.5 was allowed and predicting no change gives 1.03", "least_change_taken_as_resolved": "0.65 eV"}}, "failed": {"barrier for electrons": "an error in a change of 1.63 eV, against a bar of 0.50 and 1.60 for predicting no change"}}, "known_limit": "Against 12 measured cases on GaN and SiC, ten of this method's conduction edges were within about 0.8 eV, as often high as low. MgO's was about 3 eV too low, and that of an oxide of Al and Ti 1.5 eV too high. So a change in the barrier for electrons between insulators was no better than predicting none.", "caveats": ["By our own rule, a cell is partly crystallised if its cations' strongest Bragg peak is over half a perfect crystal's. Glassy ones have 0.15 to 0.4 of it, and some lie between.", "The hybrid's gaps of these glasses can miss those of real films by about 2 eV either way. Silica's is 9.9 eV against a measured 8.9 (Afanas'ev and Stesmans, 2000), and MgO's barriers on GaN are 2.3 eV for holes and 0.1 for electrons, against a measured 1.2 and 2.8 (Supardan and colleagues, 2019)."], "quench_ps": 13.8, "partly_crystallised": false, "strongest_bragg_peak_of_the_cations": 0.264, "barriers_ev": {"electrons": 0.287, "holes": 1.316}, "r2scan_gap_at_one_k_point_ev": 0.079, "largest_force_left_ev_angstrom": 0.135, "structure_from_learned_potential": {"lattice_angstrom": [[9.228, 5.328, 0.0], [-9.228, 5.328, 0.0], [0.0, 0.0, 46.338]], "sites_fractional": [["Si", 0.9964, 0.5022, 0.5912], ["Si", 0.1575, 0.8406, 0.594], ["Si", 0.989, 0.0021, 0.5918], ["Si", 0.1638, 0.3395, 0.5943], ["Si", 0.3313, 0.6672, 0.5931], ["Si", 0.3328, 0.1702, 0.5914], ["Si", 0.4947, 0.4985, 0.5912], ["Si", 0.6572, 0.8395, 0.5925], ["Si", 0.487, 1.0, 0.5937], ["Si", 0.6684, 0.3408, 0.5906], ["Si", 0.8307, 0.6693, 0.5908], ["Si", 0.8321, 0.1733, 0.5901], ["C", 0.1641, 0.6729, 0.5803], ["C", 0.3256, 0.0007, 0.5782], ["C", 0.1624, 0.1699, 0.5801], ["C", 0.3288, 0.5012, 0.578], ["C", 0.4926, 0.8368, 0.5782], ["C", 0.4987, 0.3347, 0.5766], ["C", 0.6623, 0.6713, 0.5793], ["C", 0.826, 0.0028, 0.5772], ["C", 0.6596, 0.1669, 0.5792], ["C", 0.8328, 0.5045, 0.5764], ["C", 0.9951, 0.838, 0.5777], ["C", 0.9998, 0.338, 0.5772], ["Si", 0.1665, 0.6684, 0.5383], ["Si", 0.3319, 0.9995, 0.5375], ["Si", 0.1659, 0.1677, 0.5381], ["Si", 0.332, 0.4999, 0.5376], ["Si", 0.4987, 0.8341, 0.5376], ["Si", 0.4997, 0.3334, 0.5368], ["Si", 0.6659, 0.6679, 0.5378], ["Si", 0.8319, 1.0, 0.537], ["Si", 0.6646, 0.1659, 0.5377], ["Si", 0.8333, 0.5007, 0.5366], ["Si", 0.9997, 0.8343, 0.5373], ["Si", 0.0008, 0.3343, 0.5371], ["C", 0.1667, 0.5, 0.5236], ["C", 0.3333, 0.8333, 0.5236], ["C", 0.1667, 1.0, 0.5236], ["C", 0.3333, 0.3333, 0.5236], ["C", 0.5, 0.6667, 0.5236], ["C", 0.5, 0.1667, 0.5236], ["C", 0.6667, 0.5, 0.5236], ["C", 0.8333, 0.8333, 0.5236], ["C", 0.6667, 1.0, 0.5236], ["C", 0.8333, 0.3333, 0.5236], ["C", 0.0, 0.6667, 0.5236], ["C", 0.0, 0.1667, 0.5236], ["Si", 0.1667, 0.5, 0.4827], ["Si", 0.3333, 0.8333, 0.4827], ["Si", 0.1667, 1.0, 0.4827], ["Si", 0.3333, 0.3333, 0.4827], ["Si", 0.5, 0.6667, 0.4827], ["Si", 0.5, 0.1667, 0.4827], ["Si", 0.6667, 0.5, 0.4827], ["Si", 0.8333, 0.8333, 0.4827], ["Si", 0.6667, 1.0, 0.4827], ["Si", 0.8333, 0.3333, 0.4827], ["Si", 0.0, 0.6667, 0.4827], ["Si", 0.0, 0.1667, 0.4827], ["C", 0.1667, 0.6667, 0.4691], ["C", 0.3333, 0.0, 0.4691], ["C", 0.1667, 0.1667, 0.4691], ["C", 0.3333, 0.5, 0.4691], ["C", 0.5, 0.8333, 0.4691], ["C", 0.5, 0.3333, 0.4691], ["C", 0.6667, 0.6667, 0.4691], ["C", 0.8333, 0.0, 0.4691], ["C", 0.6667, 0.1667, 0.4691], ["C", 0.8333, 0.5, 0.4691], ["C", 0.0, 0.8333, 0.4691], ["C", 0.0, 0.3333, 0.4691], ["Si", 0.1667, 0.6667, 0.4284], ["Si", 0.3333, 0.0, 0.4284], ["Si", 0.1667, 0.1667, 0.4284], ["Si", 0.3333, 0.5, 0.4284], ["Si", 0.5, 0.8333, 0.4284], ["Si", 0.5, 0.3333, 0.4284], ["Si", 0.6667, 0.6667, 0.4284], ["Si", 0.8333, 0.0, 0.4284], ["Si", 0.6667, 0.1667, 0.4284], ["Si", 0.8333, 0.5, 0.4284], ["Si", 0.0, 0.8333, 0.4284], ["Si", 0.0, 0.3333, 0.4284], ["C", 1.0, 0.5, 0.4149], ["C", 0.1667, 0.8333, 0.4149], ["C", 0.0, 0.0, 0.4149], ["C", 0.1667, 0.3333, 0.4149], ["C", 0.3333, 0.6667, 0.4149], ["C", 0.3333, 0.1667, 0.4149], ["C", 0.5, 0.5, 0.4149], ["C", 0.6667, 0.8333, 0.4149], ["C", 0.5, 1.0, 0.4149], ["C", 0.6667, 0.3333, 0.4149], ["C", 0.8333, 0.6667, 0.4149], ["C", 0.8333, 0.1667, 0.4149], ["Si", 1.0, 0.5, 0.3741], ["Si", 0.1667, 0.8333, 0.3741], ["Si", 0.0, 0.0, 0.3741], ["Si", 0.1667, 0.3333, 0.3741], ["Si", 0.3333, 0.6667, 0.3741], ["Si", 0.3333, 0.1667, 0.3741], ["Si", 0.5, 0.5, 0.3741], ["Si", 0.6667, 0.8333, 0.3741], ["Si", 0.5, 1.0, 0.3741], ["Si", 0.6667, 0.3333, 0.3741], ["Si", 0.8333, 0.6667, 0.3741], ["Si", 0.8333, 0.1667, 0.3741], ["C", 0.1667, 0.6667, 0.3604], ["C", 0.3333, 0.0, 0.3604], ["C", 0.1667, 0.1667, 0.3604], ["C", 0.3333, 0.5, 0.3604], ["C", 0.5, 0.8333, 0.3604], ["C", 0.5, 0.3333, 0.3604], ["C", 0.6667, 0.6667, 0.3604], ["C", 0.8333, 0.0, 0.3604], ["C", 0.6667, 0.1667, 0.3604], ["C", 0.8333, 0.5, 0.3604], ["C", 0.0, 0.8333, 0.3604], ["C", 0.0, 0.3333, 0.3604], ["H", 0.1667, 0.6667, 0.3374], ["H", 0.3333, 0.0, 0.3374], ["H", 0.1667, 0.1667, 0.3374], ["H", 0.3333, 0.5, 0.3374], ["H", 0.5, 0.8333, 0.3374], ["H", 0.5, 0.3333, 0.3374], ["H", 0.6667, 0.6667, 0.3374], ["H", 0.8333, 0.0, 0.3374], ["H", 0.6667, 0.1667, 0.3374], ["H", 0.8333, 0.5, 0.3374], ["H", 0.0, 0.8333, 0.3374], ["H", 0.0, 0.3333, 0.3374], ["Si", 0.0068, 0.5083, 0.9978], ["Si", 0.1685, 0.8339, 0.9981], ["Si", 0.0041, 0.009, 0.9996], ["Si", 0.179, 0.3396, 0.0005], ["Si", 0.3455, 0.6687, 0.999], ["Si", 0.3348, 0.1627, 0.0003], ["Si", 0.5146, 0.5025, 0.0028], ["Si", 0.6713, 0.8422, 0.9987], ["Si", 0.498, 0.9973, 0.9991], ["Si", 0.6759, 0.3348, 0.9982], ["Si", 0.8412, 0.6716, 0.9995], ["Si", 0.8392, 0.1741, 0.0006], ["C", 0.1746, 0.6701, 0.0119], ["C", 0.3344, 0.9979, 0.0138], ["C", 0.1718, 0.17, 0.0145], ["C", 0.3435, 0.5042, 0.0144], ["C", 0.5045, 0.8363, 0.0138], ["C", 0.5058, 0.3299, 0.0136], ["C", 0.6764, 0.676, 0.0137], ["C", 0.837, 0.0047, 0.0138], ["C", 0.6674, 0.1663, 0.0129], ["C", 0.8387, 0.503, 0.014], ["C", 0.0055, 0.8392, 0.0126], ["C", 0.0087, 0.3412, 0.0128], ["Si", 0.1679, 0.6672, 0.0533], ["Si", 0.3331, 0.9991, 0.0542], ["Si", 0.1673, 0.1671, 0.0545], ["Si", 0.3347, 0.5009, 0.0546], ["Si", 0.5007, 0.8338, 0.0541], ["Si", 0.5012, 0.3321, 0.0542], ["Si", 0.6689, 0.6691, 0.0542], ["Si", 0.8337, 0.0004, 0.0542], ["Si", 0.6663, 0.1667, 0.0538], ["Si", 0.8342, 0.5002, 0.054], ["Si", 0.001, 0.8343, 0.0537], ["Si", 0.0016, 0.3353, 0.0538], ["C", 0.1667, 0.5, 0.0678], ["C", 0.3333, 0.8333, 0.0678], ["C", 0.1667, 1.0, 0.0678], ["C", 0.3333, 0.3333, 0.0678], ["C", 0.5, 0.6667, 0.0678], ["C", 0.5, 0.1667, 0.0678], ["C", 0.6667, 0.5, 0.0678], ["C", 0.8333, 0.8333, 0.0678], ["C", 0.6667, 1.0, 0.0678], ["C", 0.8333, 0.3333, 0.0678], ["C", 0.0, 0.6667, 0.0678], ["C", 0.0, 0.1667, 0.0678], ["Si", 0.1667, 0.5, 0.1087], ["Si", 0.3333, 0.8333, 0.1087], ["Si", 0.1667, 1.0, 0.1087], ["Si", 0.3333, 0.3333, 0.1087], ["Si", 0.5, 0.6667, 0.1087], ["Si", 0.5, 0.1667, 0.1087], ["Si", 0.6667, 0.5, 0.1087], ["Si", 0.8333, 0.8333, 0.1087], ["Si", 0.6667, 1.0, 0.1087], ["Si", 0.8333, 0.3333, 0.1087], ["Si", 0.0, 0.6667, 0.1087], ["Si", 0.0, 0.1667, 0.1087], ["C", 0.1667, 0.6667, 0.1223], ["C", 0.3333, 0.0, 0.1223], ["C", 0.1667, 0.1667, 0.1223], ["C", 0.3333, 0.5, 0.1223], ["C", 0.5, 0.8333, 0.1223], ["C", 0.5, 0.3333, 0.1223], ["C", 0.6667, 0.6667, 0.1223], ["C", 0.8333, 0.0, 0.1223], ["C", 0.6667, 0.1667, 0.1223], ["C", 0.8333, 0.5, 0.1223], ["C", 0.0, 0.8333, 0.1223], ["C", 0.0, 0.3333, 0.1223], ["Si", 0.1667, 0.6667, 0.163], ["Si", 0.3333, 0.0, 0.163], ["Si", 0.1667, 0.1667, 0.163], ["Si", 0.3333, 0.5, 0.163], ["Si", 0.5, 0.8333, 0.163], ["Si", 0.5, 0.3333, 0.163], ["Si", 0.6667, 0.6667, 0.163], ["Si", 0.8333, 0.0, 0.163], ["Si", 0.6667, 0.1667, 0.163], ["Si", 0.8333, 0.5, 0.163], ["Si", 0.0, 0.8333, 0.163], ["Si", 0.0, 0.3333, 0.163], ["C", 1.0, 0.5, 0.1765], ["C", 0.1667, 0.8333, 0.1765], ["C", 0.0, 0.0, 0.1765], ["C", 0.1667, 0.3333, 0.1765], ["C", 0.3333, 0.6667, 0.1765], ["C", 0.3333, 0.1667, 0.1765], ["C", 0.5, 0.5, 0.1765], ["C", 0.6667, 0.8333, 0.1765], ["C", 0.5, 1.0, 0.1765], ["C", 0.6667, 0.3333, 0.1765], ["C", 0.8333, 0.6667, 0.1765], ["C", 0.8333, 0.1667, 0.1765], ["Si", 1.0, 0.5, 0.2173], ["Si", 0.1667, 0.8333, 0.2173], ["Si", 0.0, 0.0, 0.2173], ["Si", 0.1667, 0.3333, 0.2173], ["Si", 0.3333, 0.6667, 0.2173], ["Si", 0.3333, 0.1667, 0.2173], ["Si", 0.5, 0.5, 0.2173], ["Si", 0.6667, 0.8333, 0.2173], ["Si", 0.5, 1.0, 0.2173], ["Si", 0.6667, 0.3333, 0.2173], ["Si", 0.8333, 0.6667, 0.2173], ["Si", 0.8333, 0.1667, 0.2173], ["C", 0.1667, 0.6667, 0.231], ["C", 0.3333, 0.0, 0.231], ["C", 0.1667, 0.1667, 0.231], ["C", 0.3333, 0.5, 0.231], ["C", 0.5, 0.8333, 0.231], ["C", 0.5, 0.3333, 0.231], ["C", 0.6667, 0.6667, 0.231], ["C", 0.8333, 0.0, 0.231], ["C", 0.6667, 0.1667, 0.231], ["C", 0.8333, 0.5, 0.231], ["C", 0.0, 0.8333, 0.231], ["C", 0.0, 0.3333, 0.231], ["H", 0.1667, 0.6667, 0.2541], ["H", 0.3333, 0.0, 0.2541], ["H", 0.1667, 0.1667, 0.2541], ["H", 0.3333, 0.5, 0.2541], ["H", 0.5, 0.8333, 0.2541], ["H", 0.5, 0.3333, 0.2541], ["H", 0.6667, 0.6667, 0.2541], ["H", 0.8333, 0.0, 0.2541], ["H", 0.6667, 0.1667, 0.2541], ["H", 0.8333, 0.5, 0.2541], ["H", 0.0, 0.8333, 0.2541], ["H", 0.0, 0.3333, 0.2541], ["N", 0.5388, 0.0888, 0.8614], ["Si", 0.3159, 0.9824, 0.947], ["N", 0.3166, 0.2736, 0.7851], ["Si", 0.2966, 0.1411, 0.8933], ["N", 0.6593, 0.501, 0.7791], ["Si", 0.1791, 0.1744, 0.9504], ["Si", 0.657, 0.6461, 0.7945], ["N", 0.948, 0.3333, 0.6794], ["Si", 0.555, 0.8698, 0.794], ["N", 0.8954, 0.9803, 0.7671], ["N", 0.922, 0.3372, 0.9134], ["Si", 0.4226, 0.9523, 0.8862], ["Si", 0.5087, 0.4335, 0.7003], ["Si", 0.9213, 0.3394, 0.7543], ["N", 0.4479, 0.536, 0.683], ["N", 0.9991, 0.5171, 0.9603], ["N", 0.918, 0.9365, 0.868], ["Si", 0.5102, 0.3374, 0.639], ["Si", 0.8653, 0.3447, 0.9467], ["Si", 0.4777, 0.1822, 0.6963], ["N", 0.3856, 0.6632, 0.9624], ["Si", 0.0905, 0.6873, 0.7317], ["Si", 0.9917, 0.3387, 0.642], ["N", 0.8486, 0.185, 0.7316], ["N", 0.0715, 0.2639, 0.8719], ["N", 0.7866, 0.0926, 0.8664], ["N", 0.6972, 0.8177, 0.7145], ["N", 0.6638, 0.5289, 0.718], ["N", 0.854, 0.1803, 0.627], ["N", 0.7014, 0.9756, 0.8148], ["N", 0.0741, 0.5131, 0.8434], ["Si", 0.35, 0.1805, 0.7588], ["N", 0.1521, 0.6556, 0.698], ["N", 0.0159, 0.0521, 0.716], ["Si", 0.1725, 0.4273, 0.851], ["Si", 0.5198, 0.4627, 0.8962], ["N", 0.3882, 0.2554, 0.7217], ["Si", 0.0567, 0.0972, 0.8552], ["Si", 0.7677, 0.9339, 0.8807], ["Si", 0.2098, 0.0872, 0.712], ["Si", 0.5912, 0.81, 0.7438], ["Si", 0.1467, 0.2546, 0.7972], ["Si", 0.1707, 0.7028, 0.846], ["N", 0.8436, 0.188, 0.9639], ["N", 0.3031, 0.0398, 0.6846], ["N", 0.7009, 0.353, 0.9607], ["N", 0.6029, 0.7723, 0.872], ["Al", 0.0386, 0.861, 0.877], ["N", 0.4445, 0.9716, 0.6322], ["N", 0.1923, 0.0338, 0.7477], ["Si", 0.8397, 0.5112, 0.6418], ["Si", 0.5217, 0.7058, 0.6967], ["N", 0.4045, 0.4852, 0.9176], ["N", 0.2982, 0.533, 0.8754], ["Si", 0.5005, 0.838, 0.9466], ["N", 0.9038, 0.8292, 0.6777], ["N", 0.0225, 0.1028, 0.8178], ["N", 0.3631, 0.173, 0.6283], ["N", 0.8445, 0.6609, 0.9625], ["Si", 0.686, 0.5059, 0.9505], ["N", 0.3254, 0.7925, 0.8651], ["N", 0.946, 0.976, 0.6287], ["N", 0.973, 0.4795, 0.6282], ["Si", 0.6296, 0.1465, 0.7477], ["N", 0.2237, 0.3477, 0.9642], ["N", 0.5367, 0.5033, 0.9665], ["Si", 0.6121, 0.6233, 0.8583], ["Si", 0.8175, 0.5652, 0.8901], ["N", 0.4288, 0.6921, 0.7282], ["N", 0.8358, 0.0343, 0.9131], ["N", 0.2031, 0.1949, 0.9151], ["N", 0.144, 0.8764, 0.6321], ["Si", 0.9619, 0.129, 0.7461], ["N", 0.5785, 0.9617, 0.7565], ["N", 0.4778, 0.4684, 0.6271], ["Si", 0.3088, 0.0097, 0.6455], ["N", 0.8561, 0.6695, 0.6277], ["N", 0.003, 0.0455, 0.9631], ["N", 0.5216, 0.3249, 0.6749], ["N", 0.2479, 0.3764, 0.824], ["N", 0.972, 0.4927, 0.7341], ["Si", 0.86, 0.9608, 0.8041], ["N", 0.1574, 0.8267, 0.9598], ["Si", 0.4741, 0.8335, 0.6438], ["N", 0.3327, 0.0113, 0.9095], ["N", 0.8283, 0.7816, 0.808], ["Si", 0.4208, 0.3856, 0.8152], ["Si", 0.3881, 0.5034, 0.9523], ["Si", 0.9893, 0.4986, 0.6937], ["Al", 0.3472, 0.5029, 0.6457], ["Si", 0.4196, 0.7128, 0.8818], ["N", 0.7628, 0.2671, 0.8235], ["N", 0.2671, 0.814, 0.74], ["N", 0.98, 0.6926, 0.907], ["N", 0.5974, 0.7485, 0.7771], ["N", 0.5408, 0.3175, 0.825], ["N", 0.948, 0.7213, 0.7363], ["N", 0.8719, 0.5402, 0.6779], ["Si", 0.6973, 0.3826, 0.8012], ["Si", 0.8399, 0.034, 0.9491], ["N", 0.7717, 0.4043, 0.8708], ["N", 0.5401, 0.5708, 0.8235], ["N", 0.046, 0.2839, 0.7687], ["N", 0.8575, 0.5305, 0.815], ["N", 0.6258, 0.1675, 0.7087], ["Si", 0.6901, 0.1006, 0.8392], ["Si", 0.8797, 0.4264, 0.8406], ["Si", 0.3904, 0.9193, 0.7663], ["N", 0.4615, 0.1083, 0.7625], ["N", 0.6796, 0.5184, 0.9144], ["N", 0.3038, 0.1258, 0.9637], ["Al", 0.8295, 0.6604, 0.699], ["Al", 0.2236, 0.3702, 0.9012], ["Si", 0.8128, 0.0166, 0.6407], ["N", 0.6753, 0.8821, 0.9616], ["N", 0.8047, 0.0432, 0.6773], ["Si", 0.8985, 0.1994, 0.8935], ["N", 0.7881, 0.6564, 0.8615], ["N", 0.7499, 0.3135, 0.7664], ["N", 0.4621, 0.2884, 0.8836], ["Al", 0.7679, 0.5151, 0.7475], ["N", 0.1577, 0.3607, 0.6322], ["N", 0.4579, 0.8124, 0.6809], ["Si", 0.8884, 0.6907, 0.8299], ["Si", 0.7999, 0.1828, 0.6956], ["Si", 0.8558, 0.9372, 0.6956], ["N", 0.1888, 0.0577, 0.8651], ["Si", 0.3286, 0.7525, 0.7094], ["Si", 0.9665, 0.8377, 0.6431], ["N", 0.4591, 0.9645, 0.9622], ["Al", 0.9979, 0.9052, 0.7492], ["Si", 0.5812, 0.2729, 0.8594], ["N", 0.0605, 0.7692, 0.8438], ["N", 0.6774, 0.3689, 0.6275], ["Si", 0.0019, 0.6789, 0.9446], ["N", 0.3868, 0.8438, 0.7986], ["N", 0.648, 0.8751, 0.6299], ["N", 0.4641, 0.8412, 0.9102], ["N", 0.357, 0.6684, 0.6297]]}, "structure_after_r2scan": {"lattice_angstrom": [[9.228, 5.328, 0.0], [-9.228, 5.328, 0.0], [0.0, 0.0, 46.338]], "sites_fractional": [["Si", 0.9951, 0.4977, 0.591], ["Si", 0.1565, 0.8362, 0.5935], ["Si", 0.9879, 0.9974, 0.5917], ["Si", 0.1625, 0.3353, 0.5939], ["Si", 0.3307, 0.6631, 0.5927], ["Si", 0.3315, 0.1657, 0.5913], ["Si", 0.4936, 0.4941, 0.5911], ["Si", 0.6561, 0.8351, 0.5922], ["Si", 0.4861, 0.9957, 0.5935], ["Si", 0.6671, 0.3368, 0.5904], ["Si", 0.8298, 0.6649, 0.5907], ["Si", 0.8308, 0.1688, 0.5901], ["C", 0.163, 0.6687, 0.5803], ["C", 0.3248, 0.9969, 0.578], ["C", 0.1613, 0.1659, 0.5802], ["C", 0.3281, 0.4973, 0.5778], ["C", 0.4916, 0.8331, 0.578], ["C", 0.4975, 0.3308, 0.5765], ["C", 0.6614, 0.6672, 0.5793], ["C", 0.8251, 0.999, 0.5771], ["C", 0.659, 0.1634, 0.5793], ["C", 0.8318, 0.5006, 0.5764], ["C", 0.9939, 0.834, 0.5775], ["C", 0.9984, 0.334, 0.5771], ["Si", 0.1664, 0.6677, 0.5381], ["Si", 0.3319, 0.9989, 0.5374], ["Si", 0.1658, 0.1669, 0.538], ["Si", 0.332, 0.4992, 0.5374], ["Si", 0.4986, 0.8336, 0.5374], ["Si", 0.4997, 0.3328, 0.5367], ["Si", 0.6658, 0.6672, 0.5377], ["Si", 0.8318, 0.9994, 0.5369], ["Si", 0.6645, 0.1653, 0.5376], ["Si", 0.8333, 0.5001, 0.5365], ["Si", 0.9995, 0.8337, 0.5371], ["Si", 0.0006, 0.3337, 0.537], ["C", 0.1667, 0.5, 0.5236], ["C", 0.3333, 0.8333, 0.5236], ["C", 0.1667, 1.0, 0.5236], ["C", 0.3333, 0.3333, 0.5236], ["C", 0.5, 0.6667, 0.5236], ["C", 0.5, 0.1667, 0.5236], ["C", 0.6667, 0.5, 0.5236], ["C", 0.8333, 0.8333, 0.5236], ["C", 0.6667, 1.0, 0.5236], ["C", 0.8333, 0.3333, 0.5236], ["C", 0.0, 0.6667, 0.5236], ["C", 0.0, 0.1667, 0.5236], ["Si", 0.1667, 0.5, 0.4827], ["Si", 0.3333, 0.8333, 0.4827], ["Si", 0.1667, 1.0, 0.4827], ["Si", 0.3333, 0.3333, 0.4827], ["Si", 0.5, 0.6667, 0.4827], ["Si", 0.5, 0.1667, 0.4827], ["Si", 0.6667, 0.5, 0.4827], ["Si", 0.8333, 0.8333, 0.4827], ["Si", 0.6667, 1.0, 0.4827], ["Si", 0.8333, 0.3333, 0.4827], ["Si", 0.0, 0.6667, 0.4827], ["Si", 0.0, 0.1667, 0.4827], ["C", 0.1667, 0.6667, 0.4691], ["C", 0.3333, 0.0, 0.4691], ["C", 0.1667, 0.1667, 0.4691], ["C", 0.3333, 0.5, 0.4691], ["C", 0.5, 0.8333, 0.4691], ["C", 0.5, 0.3333, 0.4691], ["C", 0.6667, 0.6667, 0.4691], ["C", 0.8333, 0.0, 0.4691], ["C", 0.6667, 0.1667, 0.4691], ["C", 0.8333, 0.5, 0.4691], ["C", 0.0, 0.8333, 0.4691], ["C", 0.0, 0.3333, 0.4691], ["Si", 0.1667, 0.6667, 0.4284], ["Si", 0.3333, 0.0, 0.4284], ["Si", 0.1667, 0.1667, 0.4284], ["Si", 0.3333, 0.5, 0.4284], ["Si", 0.5, 0.8333, 0.4284], ["Si", 0.5, 0.3333, 0.4284], ["Si", 0.6667, 0.6667, 0.4284], ["Si", 0.8333, 0.0, 0.4284], ["Si", 0.6667, 0.1667, 0.4284], ["Si", 0.8333, 0.5, 0.4284], ["Si", 0.0, 0.8333, 0.4284], ["Si", 0.0, 0.3333, 0.4284], ["C", 1.0, 0.5, 0.4149], ["C", 0.1667, 0.8333, 0.4149], ["C", 0.0, 0.0, 0.4149], ["C", 0.1667, 0.3333, 0.4149], ["C", 0.3333, 0.6667, 0.4149], ["C", 0.3333, 0.1667, 0.4149], ["C", 0.5, 0.5, 0.4149], ["C", 0.6667, 0.8333, 0.4149], ["C", 0.5, 1.0, 0.4149], ["C", 0.6667, 0.3333, 0.4149], ["C", 0.8333, 0.6667, 0.4149], ["C", 0.8333, 0.1667, 0.4149], ["Si", 1.0, 0.5, 0.3741], ["Si", 0.1667, 0.8333, 0.3741], ["Si", 0.0, 0.0, 0.3741], ["Si", 0.1667, 0.3333, 0.3741], ["Si", 0.3333, 0.6667, 0.3741], ["Si", 0.3333, 0.1667, 0.3741], ["Si", 0.5, 0.5, 0.3741], ["Si", 0.6667, 0.8333, 0.3741], ["Si", 0.5, 1.0, 0.3741], ["Si", 0.6667, 0.3333, 0.3741], ["Si", 0.8333, 0.6667, 0.3741], ["Si", 0.8333, 0.1667, 0.3741], ["C", 0.1667, 0.6667, 0.3604], ["C", 0.3333, 0.0, 0.3604], ["C", 0.1667, 0.1667, 0.3604], ["C", 0.3333, 0.5, 0.3604], ["C", 0.5, 0.8333, 0.3604], ["C", 0.5, 0.3333, 0.3604], ["C", 0.6667, 0.6667, 0.3604], ["C", 0.8333, 0.0, 0.3604], ["C", 0.6667, 0.1667, 0.3604], ["C", 0.8333, 0.5, 0.3604], ["C", 0.0, 0.8333, 0.3604], ["C", 0.0, 0.3333, 0.3604], ["H", 0.1667, 0.6667, 0.3374], ["H", 0.3333, 0.0, 0.3374], ["H", 0.1667, 0.1667, 0.3374], ["H", 0.3333, 0.5, 0.3374], ["H", 0.5, 0.8333, 0.3374], ["H", 0.5, 0.3333, 0.3374], ["H", 0.6667, 0.6667, 0.3374], ["H", 0.8333, 0.0, 0.3374], ["H", 0.6667, 0.1667, 0.3374], ["H", 0.8333, 0.5, 0.3374], ["H", 0.0, 0.8333, 0.3374], ["H", 0.0, 0.3333, 0.3374], ["Si", 0.0048, 0.5036, 0.9977], ["Si", 0.1674, 0.8302, 0.9984], ["Si", 0.0037, 0.0059, 0.9999], ["Si", 0.1783, 0.3363, 0.0002], ["Si", 0.3445, 0.6652, 0.9991], ["Si", 0.3347, 0.1595, 0.0004], ["Si", 0.5143, 0.4999, 0.0028], ["Si", 0.6708, 0.8387, 0.9991], ["Si", 0.4977, 0.9943, 0.9993], ["Si", 0.6744, 0.3318, 0.9989], ["Si", 0.8408, 0.6689, 0.9997], ["Si", 0.8384, 0.171, 0.0004], ["C", 0.1733, 0.6664, 0.0115], ["C", 0.3341, 0.995, 0.0138], ["C", 0.1717, 0.1674, 0.0142], ["C", 0.3426, 0.501, 0.0142], ["C", 0.5038, 0.8333, 0.0137], ["C", 0.5048, 0.3274, 0.0136], ["C", 0.6758, 0.6732, 0.0136], ["C", 0.8368, 0.0025, 0.0137], ["C", 0.6673, 0.1637, 0.0127], ["C", 0.8381, 0.5006, 0.0139], ["C", 0.005, 0.8367, 0.0125], ["C", 0.0079, 0.338, 0.0123], ["Si", 0.1676, 0.6664, 0.0534], ["Si", 0.3331, 0.9986, 0.0543], ["Si", 0.1673, 0.1667, 0.0545], ["Si", 0.3346, 0.5003, 0.0546], ["Si", 0.5005, 0.8332, 0.0542], ["Si", 0.5008, 0.3315, 0.0543], ["Si", 0.6688, 0.6687, 0.0543], ["Si", 0.8335, 0.0001, 0.0543], ["Si", 0.6661, 0.166, 0.0539], ["Si", 0.8341, 0.4998, 0.0541], ["Si", 0.0008, 0.8339, 0.0539], ["Si", 0.0015, 0.3348, 0.0538], ["C", 0.1667, 0.5, 0.0678], ["C", 0.3333, 0.8333, 0.0678], ["C", 0.1667, 1.0, 0.0678], ["C", 0.3333, 0.3333, 0.0678], ["C", 0.5, 0.6667, 0.0678], ["C", 0.5, 0.1667, 0.0678], ["C", 0.6667, 0.5, 0.0678], ["C", 0.8333, 0.8333, 0.0678], ["C", 0.6667, 1.0, 0.0678], ["C", 0.8333, 0.3333, 0.0678], ["C", 0.0, 0.6667, 0.0678], ["C", 0.0, 0.1667, 0.0678], ["Si", 0.1667, 0.5, 0.1087], ["Si", 0.3333, 0.8333, 0.1087], ["Si", 0.1667, 1.0, 0.1087], ["Si", 0.3333, 0.3333, 0.1087], ["Si", 0.5, 0.6667, 0.1087], ["Si", 0.5, 0.1667, 0.1087], ["Si", 0.6667, 0.5, 0.1087], ["Si", 0.8333, 0.8333, 0.1087], ["Si", 0.6667, 1.0, 0.1087], ["Si", 0.8333, 0.3333, 0.1087], ["Si", 0.0, 0.6667, 0.1087], ["Si", 0.0, 0.1667, 0.1087], ["C", 0.1667, 0.6667, 0.1223], ["C", 0.3333, 0.0, 0.1223], ["C", 0.1667, 0.1667, 0.1223], ["C", 0.3333, 0.5, 0.1223], ["C", 0.5, 0.8333, 0.1223], ["C", 0.5, 0.3333, 0.1223], ["C", 0.6667, 0.6667, 0.1223], ["C", 0.8333, 0.0, 0.1223], ["C", 0.6667, 0.1667, 0.1223], ["C", 0.8333, 0.5, 0.1223], ["C", 0.0, 0.8333, 0.1223], ["C", 0.0, 0.3333, 0.1223], ["Si", 0.1667, 0.6667, 0.163], ["Si", 0.3333, 0.0, 0.163], ["Si", 0.1667, 0.1667, 0.163], ["Si", 0.3333, 0.5, 0.163], ["Si", 0.5, 0.8333, 0.163], ["Si", 0.5, 0.3333, 0.163], ["Si", 0.6667, 0.6667, 0.163], ["Si", 0.8333, 0.0, 0.163], ["Si", 0.6667, 0.1667, 0.163], ["Si", 0.8333, 0.5, 0.163], ["Si", 0.0, 0.8333, 0.163], ["Si", 0.0, 0.3333, 0.163], ["C", 1.0, 0.5, 0.1765], ["C", 0.1667, 0.8333, 0.1765], ["C", 0.0, 0.0, 0.1765], ["C", 0.1667, 0.3333, 0.1765], ["C", 0.3333, 0.6667, 0.1765], ["C", 0.3333, 0.1667, 0.1765], ["C", 0.5, 0.5, 0.1765], ["C", 0.6667, 0.8333, 0.1765], ["C", 0.5, 1.0, 0.1765], ["C", 0.6667, 0.3333, 0.1765], ["C", 0.8333, 0.6667, 0.1765], ["C", 0.8333, 0.1667, 0.1765], ["Si", 1.0, 0.5, 0.2173], ["Si", 0.1667, 0.8333, 0.2173], ["Si", 0.0, 0.0, 0.2173], ["Si", 0.1667, 0.3333, 0.2173], ["Si", 0.3333, 0.6667, 0.2173], ["Si", 0.3333, 0.1667, 0.2173], ["Si", 0.5, 0.5, 0.2173], ["Si", 0.6667, 0.8333, 0.2173], ["Si", 0.5, 1.0, 0.2173], ["Si", 0.6667, 0.3333, 0.2173], ["Si", 0.8333, 0.6667, 0.2173], ["Si", 0.8333, 0.1667, 0.2173], ["C", 0.1667, 0.6667, 0.231], ["C", 0.3333, 0.0, 0.231], ["C", 0.1667, 0.1667, 0.231], ["C", 0.3333, 0.5, 0.231], ["C", 0.5, 0.8333, 0.231], ["C", 0.5, 0.3333, 0.231], ["C", 0.6667, 0.6667, 0.231], ["C", 0.8333, 0.0, 0.231], ["C", 0.6667, 0.1667, 0.231], ["C", 0.8333, 0.5, 0.231], ["C", 0.0, 0.8333, 0.231], ["C", 0.0, 0.3333, 0.231], ["H", 0.1667, 0.6667, 0.2541], ["H", 0.3333, 0.0, 0.2541], ["H", 0.1667, 0.1667, 0.2541], ["H", 0.3333, 0.5, 0.2541], ["H", 0.5, 0.8333, 0.2541], ["H", 0.5, 0.3333, 0.2541], ["H", 0.6667, 0.6667, 0.2541], ["H", 0.8333, 0.0, 0.2541], ["H", 0.6667, 0.1667, 0.2541], ["H", 0.8333, 0.5, 0.2541], ["H", 0.0, 0.8333, 0.2541], ["H", 0.0, 0.3333, 0.2541], ["N", 0.5379, 0.0767, 0.8614], ["Si", 0.3145, 0.9754, 0.9476], ["N", 0.312, 0.2575, 0.7853], ["Si", 0.2953, 0.1294, 0.8937], ["N", 0.6575, 0.4873, 0.7789], ["Si", 0.1791, 0.1683, 0.9506], ["Si", 0.653, 0.6312, 0.7944], ["N", 0.9439, 0.3222, 0.6793], ["Si", 0.5516, 0.8564, 0.7938], ["N", 0.8926, 0.9664, 0.7671], ["N", 0.8904, 0.321, 0.9116], ["Si", 0.4208, 0.9403, 0.8869], ["Si", 0.5063, 0.4232, 0.7003], ["Si", 0.9173, 0.3252, 0.7545], ["N", 0.4457, 0.5252, 0.6827], ["N", 0.993, 0.5081, 0.9592], ["N", 0.9142, 0.9173, 0.8691], ["Si", 0.5078, 0.3296, 0.6391], ["Si", 0.8514, 0.3352, 0.9467], ["Si", 0.4731, 0.1706, 0.6964], ["N", 0.3852, 0.6581, 0.9621], ["Si", 0.0877, 0.6736, 0.7319], ["Si", 0.9894, 0.3311, 0.6418], ["N", 0.8457, 0.1721, 0.7315], ["N", 0.0657, 0.2521, 0.8727], ["N", 0.784, 0.0773, 0.8663], ["N", 0.6952, 0.8066, 0.7143], ["N", 0.662, 0.518, 0.7179], ["N", 0.8532, 0.1723, 0.627], ["N", 0.6976, 0.9611, 0.8148], ["N", 0.0731, 0.5004, 0.843], ["Si", 0.3462, 0.165, 0.7588], ["N", 0.1489, 0.6414, 0.6981], ["N", 0.0156, 0.0432, 0.716], ["Si", 0.1704, 0.414, 0.8513], ["Si", 0.5199, 0.4505, 0.897], ["N", 0.384, 0.2415, 0.722], ["Si", 0.0519, 0.0827, 0.8557], ["Si", 0.7653, 0.9204, 0.8815], ["Si", 0.206, 0.074, 0.7124], ["Si", 0.588, 0.795, 0.7436], ["Si", 0.1424, 0.2387, 0.7976], ["Si", 0.1684, 0.6894, 0.8468], ["N", 0.8409, 0.1822, 0.9631], ["N", 0.299, 0.0303, 0.6844], ["N", 0.6974, 0.3479, 0.9608], ["N", 0.601, 0.7575, 0.8724], ["Al", 0.0429, 0.8501, 0.8778], ["N", 0.4415, 0.9631, 0.632], ["N", 0.1895, 0.0174, 0.7478], ["Si", 0.8371, 0.5036, 0.6416], ["Si", 0.5199, 0.6948, 0.6964], ["N", 0.405, 0.4775, 0.9174], ["N", 0.2973, 0.5211, 0.8751], ["Si", 0.5008, 0.8326, 0.9473], ["N", 0.9032, 0.8194, 0.6777], ["N", 0.017, 0.0874, 0.8184], ["N", 0.3624, 0.1657, 0.6281], ["N", 0.8446, 0.6565, 0.9622], ["Si", 0.6855, 0.5022, 0.951], ["N", 0.323, 0.7802, 0.8657], ["N", 0.9429, 0.967, 0.6285], ["N", 0.9694, 0.4709, 0.628], ["Si", 0.6266, 0.132, 0.7474], ["N", 0.2234, 0.3427, 0.9635], ["N", 0.5369, 0.5, 0.9662], ["Si", 0.6063, 0.6091, 0.8579], ["Si", 0.8192, 0.5598, 0.8909], ["N", 0.4264, 0.6783, 0.7278], ["N", 0.8355, 0.026, 0.9132], ["N", 0.2044, 0.1865, 0.915], ["N", 0.1423, 0.871, 0.6316], ["Si", 0.9589, 0.1157, 0.7462], ["N", 0.5757, 0.9469, 0.7563], ["N", 0.4745, 0.4599, 0.627], ["Si", 0.3069, 0.0019, 0.6451], ["N", 0.8557, 0.6625, 0.6275], ["N", 0.0023, 0.0417, 0.9629], ["N", 0.5185, 0.3141, 0.675], ["N", 0.244, 0.3584, 0.8247], ["N", 0.9673, 0.4793, 0.7342], ["Si", 0.8553, 0.9462, 0.804], ["N", 0.1561, 0.8207, 0.9596], ["Si", 0.473, 0.826, 0.6437], ["N", 0.3312, 0.0007, 0.9097], ["N", 0.825, 0.7671, 0.8079], ["Si", 0.4157, 0.3676, 0.8154], ["Si", 0.3875, 0.4989, 0.9523], ["Si", 0.9845, 0.4865, 0.6936], ["Al", 0.3445, 0.4956, 0.6453], ["Si", 0.4181, 0.7008, 0.8826], ["N", 0.7619, 0.2548, 0.8241], ["N", 0.265, 0.8, 0.7398], ["N", 0.9819, 0.688, 0.9067], ["N", 0.5935, 0.7338, 0.7771], ["N", 0.5378, 0.3013, 0.8246], ["N", 0.9452, 0.7083, 0.7363], ["N", 0.8694, 0.5308, 0.6778], ["Si", 0.6949, 0.3684, 0.8008], ["Si", 0.839, 0.0271, 0.9496], ["N", 0.772, 0.401, 0.8705], ["N", 0.5369, 0.5532, 0.8235], ["N", 0.0416, 0.269, 0.7692], ["N", 0.8557, 0.5176, 0.8147], ["N", 0.6217, 0.1544, 0.7087], ["Si", 0.6874, 0.0864, 0.8392], ["Si", 0.8806, 0.415, 0.84], ["Si", 0.3874, 0.906, 0.7663], ["N", 0.4592, 0.0946, 0.7622], ["N", 0.6807, 0.5114, 0.9145], ["N", 0.3031, 0.1197, 0.9636], ["Al", 0.8279, 0.6504, 0.699], ["Al", 0.2269, 0.3592, 0.9009], ["Si", 0.8116, 0.0084, 0.6406], ["N", 0.6748, 0.8768, 0.9616], ["N", 0.8039, 0.0326, 0.6773], ["Si", 0.8919, 0.1874, 0.8934], ["N", 0.7824, 0.64, 0.861], ["N", 0.746, 0.2978, 0.7667], ["N", 0.4605, 0.2781, 0.8833], ["Al", 0.7667, 0.5031, 0.7473], ["N", 0.156, 0.3558, 0.6319], ["N", 0.4539, 0.8003, 0.6808], ["Si", 0.8881, 0.6785, 0.8295], ["Si", 0.7963, 0.1707, 0.6954], ["Si", 0.8546, 0.9266, 0.6956], ["N", 0.1855, 0.0453, 0.8655], ["Si", 0.325, 0.738, 0.7094], ["Si", 0.9657, 0.8302, 0.6429], ["N", 0.4585, 0.9592, 0.962], ["Al", 0.9956, 0.8912, 0.7497], ["Si", 0.576, 0.2583, 0.859], ["N", 0.0583, 0.7561, 0.844], ["N", 0.6749, 0.3634, 0.6273], ["Si", 0.0015, 0.6728, 0.9449], ["N", 0.3837, 0.8301, 0.7985], ["N", 0.6463, 0.8694, 0.6296], ["N", 0.4654, 0.8321, 0.9103], ["N", 0.3574, 0.662, 0.6292]]}, "definitions": "The barrier for holes is the channel's valence edge less the insulator's, and that for electrons is the insulator's conduction edge less the channel's. By our own rule, the glass's valence edge passes over one filled level for every 20 anions, which in oxides usually puts it 0.2 to 0.7 eV under the highest, and with nitrogen can put it further. Its conduction edge passes over up to as many empty levels that are spread over fewer than ten atoms.", "run_times": ["r²SCAN and HSE06 on the channel's crystal (8 atoms): 8 s on 16 vCPUs (Intel Xeon).", "melt, quench and vibrations of the glass with PET-MAD, 6 runs (131 atoms): 1,105 to 1,220 s each on 4 vCPUs (Intel Xeon).", "r²SCAN relaxation of the glass in the DFT code, 6 runs (131 atoms): 86 to 969 s each on 16 vCPUs (AMD EPYC, Intel Xeon).", "levels of the glass in the DFT code, once with HSE06 and twice with dielectric-dependent PBE0, 6 runs (131 atoms): 149 to 343 s each on 16 vCPUs (AMD EPYC, Intel Xeon).", "melt and quench of the insulator on the channel with PET-MAD, 10 runs (307 atoms): 644 to 2,231 s each on 16 vCPUs (AMD EPYC, Intel Xeon).", "r²SCAN relaxation of the stack in the DFT code, 10 runs (403 atoms): 124 to 511 s each on 16 vCPUs (AMD EPYC, Intel Xeon)."]}